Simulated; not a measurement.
{"formula": "LaTa3O9", "space_group": "C2/m", "property": "point defect", "of": {"defect": "W on Ta's site", "site": ["Ta", "4i", 0.2473, 0, 0.734]}, "method": {"name": "DD-RSH-CAM supercell at one k-point, with the atoms held where r²SCAN left them after a search in PBEsol, and corrected for its size, with a higher spin's energy counted from its closed shell's by a second code", "program": "VASP 6.6.1, with our DFT code for the band gap and the permittivities, our DFT code for the energy of a higher spin against its closed shell, and pydefect 0.10.1 for the correction", "known_error": "Seventeen donors' levels were 0.19 eV from measured ones on average, but the six deeper than 0.1 eV were 0.4 off and the worst 1.7. None of those checks against measurement had a state whose energy was counted from its closed shell's by a second code, as one is here."}, "notes": ["Charges from +1 to −1 were calculated, in a supercell of 78 atoms whose images lie 9.7 Å apart. There, at one mean-value k-point, away from Γ, VASP relaxed twelve defect structures with PBEsol, and then, with r²SCAN, the best at each charge that the defect held. A relaxation stops, often at its first step in the second functional, once it is predicted to gain under 4 meV more in the first or 8 meV in the second, and that gain is counted. One that runs out of steps may have up to 50 meV left. The size correction (after Kumagai and Oba) uses a static permittivity of 58 to 131 by axis. Of three sites it is on the one that is lowest at a charge of +1, by 0.02 and 0.11 eV in PBEsol. Its other charges were started only there, and on another site its levels may differ.", "Where W has a partly filled d or f shell, its levels are less sure, since its structures and spins come from semilocal functionals, and a hybrid too can misplace such a shell.", "Spin–orbit coupling is left out, though it is strong in the 5d shell of W, so any level or spin that involves that shell is less sure.", "The remaining notes are on the crystal's structure and ground state.", "The gap in r²SCAN is typically 20 to 30% too narrow, by our tests."], "caution": "Some of these results are doubtful; see the notes after them.", "structure": {"cell": {"a": 16.651, "b": 5.541, "c": 9.689, "beta": 125.02}, "sites": [["La", "4i", 0.1681, 0, 0.0008], ["Ta", "4i", 0.0846, 0, 0.2518], ["Ta", "4i", 0.2473, 0, 0.734], ["Ta", "4i", 0.424, 0, 0.26], ["O", "2a", 0, 0, 0], ["O", "2d", 0, 0.5, 0.5], ["O", "4i", 0.1656, 0, 0.4963], ["O", "4i", 0.3248, 0, 0.0004], ["O", "8j", 0.0091, 0.2406, 0.7673], ["O", "8j", 0.165, 0.2412, 0.233], ["O", "8j", 0.1734, 0.2495, 0.7703]], "relaxed_in": "r²SCAN", "starting_structure": "a calculated one from the Materials Project"}, "values": {"host_band_gap_eV": 4.93, "stable_charges": [1, 0, -1], "further_charges_may_be_stable": true, "transition_levels": [{"charges": "+1/0", "above_valence_band_eV": 3.8, "below_conduction_band_eV": 1.13}, {"charges": "0/-1", "above_valence_band_eV": 4.45, "below_conduction_band_eV": 0.49}]}, "ground_state": {"method": "r²SCAN", "program": "our DFT code", "energy_above_hull_meV_per_atom": 16, "magnetic_order": "none"}, "notes_on_the_results": {"notes": ["VASP then ran DD-RSH-CAM on four of the defect's structures and on the perfect cell, with the atoms held. Those are the states that were stable in r²SCAN or might become so, with any other spin that lay lowest in PBEsol but that neither of the two could hold, and the hybrid hasn't tested any other charge. The valence-band top is the perfect cell's highest level, moved by r²SCAN's step from its k-point to the true top, and the gap of 4.9 eV is DD-RSH-CAM's by our DFT code. These values leave out spin–orbit coupling, which narrows the ground state's gap by 0.05 eV. DD-RSH-CAM's share of exact exchange falls from 100% at short range to 21% at long range, which is the inverse of the crystal's electronic permittivity, and is half way between at 0.4 Å. Where a band edge is made of d levels whose shell isn't full, DD-RSH-CAM's gap can be far too wide: by 1 to 3 eV in the monoxides from MnO to NiO (Liu et al., 2020, J. Phys.: Condens. Matter 32, 015502). In our tests it is 0.7 eV too wide in TiO₂, whose shell is empty, and in LiCoO₂, whose cobalt has no moment, it is 6.5 eV where HSE06 gives 4.2.", "As the Fermi level rises through the gap, the defect's charge goes from +1 to 0, then −1. (+1/0) lies 3.80 eV above the valence-band top and 1.13 eV below the conduction-band bottom. (0/−1) lies 4.45 eV above the valence-band top and 0.49 eV below the conduction-band bottom.", "At a charge of +1, it has 6 O at 1.81 to 2.08 Å, where Ta had 6 O at 1.89 to 2.12 Å. At a charge of 0, with one unpaired electron and 78% of the atoms' spin on one W, it has 6 O at 1.80 to 2.08 Å, where Ta had 6 O at 1.89 to 2.12 Å. At a charge of −1, with two unpaired electrons and 60% of the atoms' spin on one W, it has 6 O at 1.90 to 2.05 Å, where Ta had 6 O at 1.89 to 2.12 Å.", "Where a closed shell's last filled and first empty orbitals lay close in energy and were at least partly localised, our DFT code relaxed it in r²SCAN both without spin and as a triplet. For the charge of −1, where they lay 0.19 eV apart, the triplet was then relaxed in VASP too, and there it lies 0.10 eV lower than the closed shell, and so takes its place. So the spin at −1 is unsure in r²SCAN. Our DFT code then ran DD-RSH-CAM on both spins, each held at its own structure in r²SCAN. The higher spin's energy is VASP's for the closed shell plus our DFT code's difference, and its atoms' spins are our DFT code's, by Hirshfeld's partition. In DD-RSH-CAM the triplet at −1 is 0.41 eV lower than the closed shell, and takes its place. No state with opposed spins and no net moment was sought.", "At a charge of −1, DD-RSH-CAM leaves a force of 1.7 eV/Å, net of any in the perfect cell, on an atom, so that state might gain up to some tenths of an eV by relaxing. With self-interaction taken out, the study in r²SCAN traps an electron 0.66 eV from the conduction-band bottom, at a charge of 0. Methods can differ by half an eV or more on such a carrier, even on one structure.", "Each charge's spin was chosen at a k-point that splits degenerate levels, and in PBEsol unless another came close there or a triplet was run as above, so a higher one may be the true one. Only the nearest neighbours are listed, so longer bonds may be left out.", "No starting structure put a second electron into the first one's distortion, so a state with two may lie lower than any here, which would deepen its level or add one.", "The remaining notes are on the crystal's structure and ground state.", "The crystal lies 16 meV per atom above another structure of this formula, one built by analogy with a form of PrTa₃O₉, in space group P2_1/m.", "Another structure of this formula, a measured one (COD 1540895) in space group Pnma, lies 12 meV per atom below the crystal."]}, "run_times": {"this_property": ["Our DFT code, r²SCAN DFPT permittivity and Born charges with their ground state (26 atoms, 36 k-points, further k-points of its own for the field's response): 63 s on 16 vCPUs (AMD EPYC).", "Our DFT code, RPA@r²SCAN dielectric matrix at one q-point with its ground state (26 atoms, 3 k-points, 1,527 empty bands, 150 eV screening cutoff): 52 s on 16 vCPUs (AMD EPYC).", "Our DFT code, DD-RSH-CAM single point (26 atoms, 36 k-points): 3.9 min on 16 vCPUs (AMD EPYC).", "Our DFT code, DD-RSH-CAM's screened stand-in single point with band energies (26 atoms, 36 k-points, bands at 4 k-points): 5.2 min on 16 vCPUs (AMD EPYC).", "Our DFT code, r²SCAN single point (26 atoms, 36 k-points): 16 s on 4 vCPUs (AMD EPYC).", "Our DFT code, HSE06 single point with band energies (26 atoms, 36 k-points, bands at 4 k-points): 4.8 min on 16 vCPUs (AMD EPYC).", "Our DFT code, r²SCAN single point with band energies (26 atoms, 72 k-points, bands at 4 k-points): 10 s on 16 vCPUs (AMD EPYC).", "Our DFT code, r²SCAN DFPT Γ-point phonons, permittivity and Born charges with their ground state (26 atoms, 36 k-points, further k-points of its own for the field's response): 1.9 min on 16 vCPUs (AMD EPYC).", "Our DFT code, r²SCAN DFPT Γ-point phonons with their ground state (26 atoms, 108 k-points): 2.4 min on 16 vCPUs (AMD EPYC).", "pydefect, finite-size charge corrections, 23 runs: 2 to 5 s each on 4 vCPUs, summing to 59 s.", "Our DFT code, r²SCAN relaxation of a supercell's atoms, to compare its spins, 2 runs (78 atoms, 1 k-point): 70 s (2 steps) and 8.2 min (spin-polarised, 6 steps) on 4 vCPUs (Intel Xeon).", "Our DFT code, DD-RSH-CAM single point of a supercell, to compare its spins, 2 runs (78 atoms, 1 k-point): 16 min and 20 min (spin-polarised) on 4 vCPUs (Intel Xeon).", "Its runs, timed or not, include those on the perfect crystal, and the semilocal search for the defect's structures."]}}